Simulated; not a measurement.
{"formula": "TiPtSn", "space_group": "F-43m", "property": "Mössbauer parameters", "of": {"nucleus": "119Sn"}, "method": {"name": "r²SCAN", "program": "dft", "known_error": "In our tests its isomer shifts missed 27 measured ones by 0.12 mm/s on average, and its splittings were typically a quarter off, and too large for tin(II)."}, "notes": ["The parameters are for atoms at rest.", "The isomer shift is against CaSnO₃ or SnO₂, from the density at the nucleus by a straight line that is fitted to measured shifts. How well it ranks similar crystals hasn't been tested.", "The values leave out spin–orbit coupling.", "The remaining notes are on the crystal's structure and ground state.", "In an intermetallic compound, boride, carbide or silicide of a transition metal, the gap in r²SCAN can be too wide as well as too narrow.", "With spin–orbit coupling a gap in r²SCAN is usually too narrow, so it needn't be nearer the real one than the gap without."], "structure": {"cell": {"a": 6.188}, "sites": [["Ti", "4a", 0, 0, 0], ["Pt", "4c", 0.25, 0.25, 0.25], ["Sn", "4b", 0.5, 0.5, 0.5]], "relaxed_in": "r²SCAN", "starting_structure": "a measured one from the Crystallography Open Database"}, "values": {"sites": {"Sn": {"isomer_shift_mm_per_s": 1.45, "quadrupole_splitting_mm_per_s": 0}}}, "ground_state": {"method": "r²SCAN", "program": "dft", "energy_above_hull_meV_per_atom": 0, "magnetic_order": "none"}, "notes_on_the_results": {"notes": ["By Löwdin's projections, Sn's valence shell holds 1.44 s and 3.18 p electrons. These counts move charge from anions to cations, so they compare only between sites with like neighbours, and to about 0.03 electron. In a few test crystals an s electron was worth about +3.6 mm/s of shift, and a p electron −0.4."]}, "run_times": {"this_property": ["r²SCAN single point with electric field gradients (3 atoms, 9×9×9 k-mesh): 3 s on 4 vCPUs (AMD EPYC).", "r²SCAN single point (3 atoms, 9×9×9 k-mesh): 2 s on 4 vCPUs (AMD EPYC).", "Together these used 20 vCPU-seconds."]}}